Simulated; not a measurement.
{"formula": "Ba3NiAu", "space_group": "C2/m", "property": "relaxed structure and formation energy", "method": {"name": "r²SCAN+rVV10", "program": "dft", "known_error": "On layered crystals in our tests, it missed measured formation enthalpies by 0.08 eV per atom and volumes by 1.9% on average. Its competing phases and elements may have used any of our builds. Put on one zero, their energies agreed within 0.13 meV per atom in nine of ten, but about one magnetic run in fifty ended in another state."}, "notes": ["A learned potential took the relaxation's first steps, and DFT finished it. No distortion of lower symmetry was looked for, except any that an order of spins or orbitals brings, so the crystal may be unstable against one.", "The values with spin–orbit coupling rest on a further run, with no atom moved and the spins started along c. All the others leave it out.", "The hull is built from a list of measured and predicted phases of these elements, in the same method. Most of those were relaxed by a learned potential and then loosely by DFT, which in a few left the potential's cell as it was.", "In our tests the cohesive energies of 22 transition metals missed by 0.4 eV per atom on average, and a compound carries its elements' errors in proportion.", "The states at the Fermi level are averaged over about 0.1 eV.", "A label such as Ba1 counts that element's sites, in the structure's order.", "The formation energy is relative to bcc Ba, ferromagnetic fcc Ni and fcc Au.", "Our list of phases has no other structure of this formula, so none was compared."], "caution": "Some of these results are doubtful; see the notes after them.", "structure": {"cell": {"a": 18.977, "b": 4.259, "c": 9.954, "beta": 102.11}, "sites": [["Ba", "4i", 0.0594, 0, 0.3579], ["Ba", "4i", 0.2197, 0, 0.7109], ["Ba", "4i", 0.3949, 0, 0.043], ["Ni", "4i", 0.2373, 0, 0.0253], ["Au", "4i", 0.4256, 0, 0.3821]], "relaxed_in": "r²SCAN+rVV10", "before_relaxation": {"source": "a calculated one from the Alexandria database", "space_group": "C2/m", "cell": {"a": 19.295, "b": 4.342, "c": 10.023, "beta": 101.29}, "sites": [["Ba", "4i", 0.0567, 0, 0.3527], ["Ba", "4i", 0.2203, 0, 0.7093], ["Ba", "4i", 0.3934, 0, 0.0419], ["Ni", "4i", 0.2367, 0, 0.0264], ["Au", "4i", 0.4235, 0, 0.3846]]}}, "values": {"formation_energy_eV_per_atom": -0.272, "energy_above_hull_meV_per_atom": 45, "cohesive_energy_eV_per_atom": 3.35, "band_gap_eV": 0.0, "states_at_fermi_level_per_eV_per_atom": 0.79, "unenhanced_sommerfeld_coefficient_mJ_per_K2_per_mol_of_atoms": 1.87, "density_g_per_cm3": 5.64, "volume_Å3_per_atom": 39.33, "magnetic_order": "antiferromagnetic", "kind_of_order_is_decided_in_this_method": true, "net_moment_μB_per_formula_unit": 0.0, "formation_energy_with_spin_orbit_eV_per_atom": -0.271, "band_gap_with_spin_orbit_eV": 0.0, "states_at_fermi_level_with_spin_orbit_per_eV_per_atom": 0.79, "dimensions_of_bonding": 2, "is_polar": false, "nearest_neighbours_Å": {"Ni–Ni": 2.26, "Ba–Ni": 2.96, "Au–Au": 3.27, "Ba–Au": 3.3}, "neighbours": {"Ba1": "4 Au (2 at 3.32 and 2 at 3.36 Å) and 4 Ba (1 at 3.97, 1 at 4.14 and 2 at 4.26 Å)", "Ba2": "3 Ni (1 at 3.08 and 2 at 3.35 Å), 2 Au at 3.45 Å and 6 Ba at 4.14 to 4.26 Å", "Ba3": "3 Ni (1 at 2.96 and 2 at 3.25 Å) and 1 Au at 3.30 Å", "Ni": "2 Ni at 2.26 Å (140° apart) and 6 Ba at 2.96 to 3.35 Å", "Au": "1 Au at 3.27 Å and 7 Ba at 3.30 to 3.45 Å"}, "lowest_mixture_of_other_formulas": [{"formula": "Ba3Au", "space_group": "P6_322", "share_of_atoms": 0.8, "formation_energy_eV_per_atom": -0.397, "structure_is_from": "our own calculations"}, {"formula": "Ni", "share_of_atoms": 0.2}], "energy_above_that_mixture_meV_per_atom": 45}, "notes_on_the_results": {"notes": ["The strongest bonds, judged by their lengths, form layers, and the shortest contact between those is Ba–Ba at 4.25 Å.", "DFT often gives a metal weak moments that the real one lacks, so this one's may not be real.", "The Ba–Ba contact of 4.25 Å isn't counted as a bond, but is at most 5% longer than the bonds in Ba metal, so the crystal's bonding may well be three-dimensional after all."]}, "run_times": {"relaxation_and_ground_state": ["The learned potential PET-OMat, first guess at the structure, which DFT may not use (10 atoms): 8 s on 4 vCPUs (AMD EPYC).", "r²SCAN+rVV10 single point (10 atoms, 24 k-points, spin-polarised): 31 s on 4 vCPUs (AMD EPYC).", "r²SCAN+rVV10 single point, 8 runs (light settings): from 7 s (10 atoms, 96 k-points) to 4.6 min (20 atoms, 60 k-points, spin-polarised) on 16 vCPUs (AMD EPYC), summing to 11 min.", "r²SCAN+rVV10 relaxation, 5 runs (spin-polarised): from 73 s (10 atoms, 108 k-points, 6 steps) to 2.0 min (20 atoms, 144 k-points, 4 steps) on 16 vCPUs (AMD EPYC), summing to 7.8 min.", "r²SCAN+rVV10 single point with band energies (20 atoms, 144 k-points, bands at 111 k-points, spin-polarised): 2.5 min on 16 vCPUs (AMD EPYC).", "r²SCAN+rVV10 single point with density of states (20 atoms, 40 k-points, 320-point k-mesh for the density of states, spin-polarised): 94 s on 16 vCPUs (AMD EPYC).", "r²SCAN+rVV10+SOC single point with density of states (20 atoms, 40 k-points, 320-point k-mesh for the density of states): 6.3 min on 16 vCPUs (AMD EPYC).", "Together these used 7.8 vCPU-hours."]}}